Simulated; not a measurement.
{"title": "First ligand exchange, on TiN(111), with a full layer of NH in the places of the next N: GaMe₃ binds at N–H and loses Me as CH₄", "sort": "first ligand exchange", "process": "Steps of this sort occur in a precursor's half-cycle of atomic layer deposition. These molecules and this surface are one of many combinations that were calculated for comparison, and need not be a working process.", "equation": "N–H* + GaMe₃ → N–GaMe₂* + CH₄", "notation": "A star marks what is bound to the surface. Me is methyl.", "surface": "TiN(111), with a full layer of NH in the places of the next N", "molecules": ["GaMe₃, trimethylgallium (TMGa)", "CH₄, methane"], "series": [{"series": "on several surfaces: GaMe₃ binds at X–H and loses Me as CH₄", "what_changes": "the surface", "here": "TiN(111), with a full layer of NH in the places of the next N"}, {"series": "on TiN(111), with a full layer of NH in the places of the next N: MMe₃ binds at N–H and loses Me as CH₄", "what_changes": "the central atom M", "here": "Ga"}], "method": {"slab": "The slab was cut from the bulk crystal, with 7 atomic layers, of which 4 are Ti. The lowest 3 are held at the bulk's places. A held layer of O covers its back. The cell has r²SCAN+rVV10's own lattice constants. The full, ordered layer is an idealised ending. For this record DFT relaxed all but the 48 held atoms of the slab's 120 (Ti₄₈N₄₈H₁₂O₁₂), in a periodic cell of 10.35 by 10.35 Å at 120° (0.93 nm²) that is 27.5 Å high.", "dft": "Plane-wave PAW DFT in our DFT code, with a cutoff of 540 eV (around which the plane waves fade out), a 3×3 mesh of k-points shifted from Γ by 0.5 and 0.5 of a step, Gaussian smearing of 0.2 eV and a dipole correction. Each gas is one molecule in a box, at the same cutoff. Structures were converged on r²SCAN+rVV10's own forces, to 0.03 eV/Å unless a doubt says otherwise, by our optimiser, in which a learned potential only chooses the next point. Each energy is then a single point with a search for lower electronic states, magnetic ones included. The values in rev-vdW-DF2 and RPBE are such single points on r²SCAN+rVV10's structures, and not those methods' own minima or saddles. RPBE has no dispersion term, so can put a state that dispersion binds, as it does a large adsorbed molecule, far too high.", "search": "Paths were searched with the potential PET-MAD (PET-MAD-S 1.6, learned from r²SCAN without spin), with D3(BJ) added. From 8 choices of reacting atoms it relaxed 203 poses with the bonds half made, tried to climb from 30 of them to saddles, and drove the bonds from 20 other starts, and found 47 paths, repeats included. The choices were of these sorts: at an NH bonded to three Ti, with that group's own hydrogen; at an NH bonded to three Ti, with the proton of a neighbour, an NH bonded to three Ti; at an NH bonded to three Ti, with that group's own hydrogen, from a start that also touches an NH bonded to three Ti. A second learned potential made 144 further searches for saddles and relaxed 200 poses of the adsorbed gas. The path that is given began as the second potential's proposal. 6 of the lowest paths were then tried in DFT. The record gives one that runs downhill from the gas if there is one, and otherwise the lowest, preferring those without side reactions. Each saddle has a negative curvature in DFT, and was followed down on both sides. A lower path, or another reaction altogether, may exist. Any barrier between the gas and the path's start wasn't searched for in DFT.", "zero_point_terms": "They are harmonic, from the vibrations of 16 atoms at and around the reacting bonds, with all the others held. Each is for r²SCAN+rVV10's own states, and needn't suit a method whose value is between others. None is given for a value whose free molecule isn't wholly among those atoms.", "warnings": "The optimiser's points go through the program's interface for dynamics, which can warn of a trajectory's energy whenever the search jumps to an unrelated structure. A real change of electronic state at a given structure shows against its single point, and is then listed as a doubt."}, "known_errors": ["This sort of step missed our check against measurements. Against 4 measured apparent activation energies, of silanes with silica's OH and of water with Al–CH₃, with zero-point terms added, r²SCAN+rVV10 was off by 0.27 eV on average (31% of their mean size), and too low in 2. On the same structures the error was 0.26 eV (30%) in HSE06-D3(BJ), 0.28 eV (33%) in rev-vdW-DF2, 0.48 eV (56%) in RPBE. Of 5 differences over 0.3 eV between those cases, r²SCAN+rVV10 had the right sign in 3, and was off by 0.45 eV (55%) on average. One reference was measured in supercritical CO₂, and one is our slope through two measured rates. No barrier of a metal precursor, or on a nitride, was checked. As a rough test of energies, one molecule's ligand exchanges in r²SCAN+rVV10 released this share of a whole cycle's measured heat, which includes the film's condensation: 72% for Al₂O₃.", "In 97 random steps of this kind, searched with one potential, a second search with twice the tries found a path more than 0.1 eV lower, or one with no barrier, in 16, where barriers averaged 0.9 eV. Three slower ones hadn't ended, and neither search can find a mechanism that wasn't among its routes.", "On our structures, mostly of non-metals, VASP's single points repeated 133 of r²SCAN+rVV10's barriers to 0.008 eV on average (1% of their mean size), and 159 reaction energies to 0.012 eV (1%). A finer k-mesh moved such values by under 0.01 eV on average (under 1%), and by 0.17 eV at most.", "Energies are electronic ones, extrapolated to no smearing, with no zero-point, thermal or entropy terms and no spin–orbit coupling. They hold for this slab and coverage, and the slab's size wasn't varied for this case."], "reacting_bonds": {"site_and_mechanism": "at an NH bonded to three Ti, with the proton of a neighbour, an NH bonded to three Ti", "bonds_to_form": ["H104–C126", "Ga121–N97"], "bonds_to_break": ["N103–H104", "Ga121–C126"], "pairs_that_the_search_drew_together": ["H98–N103"], "bonds_free_to_break_or_stay": ["N97–H98"]}, "outcome": "One saddle was found on the path.", "values": [{"quantity": "barrier", "definition": "The energy of the saddle less that of the adsorbed complex. The path itself starts 0.10 eV above the latter, and no barrier between those two was calculated.", "eV": {"r²SCAN+rVV10": 0.99, "rev-vdW-DF2": 1.0, "RPBE": 1.31}, "agreement": "The slab's 2 methods with dispersion span 0.01 eV, or 1% of r²SCAN+rVV10's value.", "zero_point_term_to_add_eV": {"r²SCAN+rVV10": -0.11}}, {"quantity": "saddle's energy from the gas", "definition": "The energy of the saddle less that of the reactants apart. It's negative where the saddle lies below the gas's level.", "eV": {"r²SCAN+rVV10": 0.38, "rev-vdW-DF2": 0.51, "RPBE": 1.68}, "agreement": "The slab's 2 methods with dispersion agree on the sign, and span 0.13 eV, or 34% of r²SCAN+rVV10's value. RPBE, without dispersion, has the same sign as r²SCAN+rVV10."}, {"quantity": "reverse barrier", "definition": "The energy of the saddle less that of the path's end.", "eV": {"r²SCAN+rVV10": 1.74, "rev-vdW-DF2": 1.69, "RPBE": 1.83}, "agreement": "The slab's 2 methods with dispersion span 0.05 eV, or 3% of r²SCAN+rVV10's value.", "zero_point_term_to_add_eV": {"r²SCAN+rVV10": -0.11}}, {"quantity": "largest rise", "definition": "Each method's own largest rise from one state to a later one, between the reactants and the products, among the states that it calculated. In r²SCAN+rVV10 it's from the adsorbed complex to the saddle.", "eV": {"r²SCAN+rVV10": 0.99, "rev-vdW-DF2": 1.0, "RPBE": 1.68}, "agreement": "The slab's 2 methods with dispersion span 0.01 eV, or 1% of r²SCAN+rVV10's value.", "zero_point_term_to_add_eV": {"r²SCAN+rVV10": -0.11}}, {"quantity": "adsorption energy", "definition": "The energy of the adsorbed complex less that of the reactants apart. It's negative where the gas binds, before it reacts. Only places near the reacting sites were searched.", "eV": {"r²SCAN+rVV10": -0.61, "rev-vdW-DF2": -0.5, "RPBE": 0.37}, "agreement": "The slab's 2 methods with dispersion agree on the sign, and span 0.11 eV, or 18% of r²SCAN+rVV10's value. RPBE, without dispersion, has the opposite sign to r²SCAN+rVV10."}, {"quantity": "reaction energy", "definition": "The energy of the products apart less that of the reactants apart. It's negative where the step releases energy. The surface after was relaxed from this path's end, and may not be in its lowest form.", "eV": {"r²SCAN+rVV10": -1.17, "rev-vdW-DF2": -1.01, "RPBE": -0.29}, "agreement": "The slab's 2 methods with dispersion agree on the sign, and span 0.16 eV, or 14% of r²SCAN+rVV10's value. RPBE, without dispersion, has the same sign as r²SCAN+rVV10."}, {"quantity": "reaction energy before anything leaves", "definition": "The energy of the path's end less that of the reactants apart.", "eV": {"r²SCAN+rVV10": -1.37, "rev-vdW-DF2": -1.18, "RPBE": -0.16}, "agreement": "The slab's 2 methods with dispersion agree on the sign, and span 0.19 eV, or 14% of r²SCAN+rVV10's value. RPBE, without dispersion, has the same sign as r²SCAN+rVV10."}, {"quantity": "desorption energy of what leaves", "definition": "The energy of the products apart less that of the path's end. It includes the surface's relaxation afterwards, and no barrier to it was searched for.", "eV": {"r²SCAN+rVV10": 0.19, "rev-vdW-DF2": 0.16, "RPBE": -0.13}, "agreement": "The slab's 2 methods with dispersion agree on the sign, and span 0.03 eV, or 16% of r²SCAN+rVV10's value. RPBE, without dispersion, has the opposite sign to r²SCAN+rVV10.", "zero_point_term_to_add_eV": {"r²SCAN+rVV10": -0.04}}], "rate_constants": {"about": "log₁₀ of rates in s⁻¹ over one saddle at one site, by harmonic transition-state theory. Each takes its method's energies, and r²SCAN+rVV10's quantum vibrations of the atoms that the zero-point terms cover, with those under 50 cm⁻¹ raised to that. The spread is that of the methods with dispersion. It isn't the whole error, since tunnelling, other paths, anharmonic motion and the other atoms' entropy are left out. None is given where a barrier is too low for the theory, or from a molecule that the method binds by under 3kT. They haven't been checked against measurements, and aren't rates of growth or etching.", "tables": [{"of": "From the adsorbed complex over the saddle. The molecule can desorb instead, so this doesn't rank gases by how readily they react.", "rates": [{"celsius": 100, "log10_per_second": {"r²SCAN+rVV10": 0.7, "rev-vdW-DF2": 0.5, "RPBE": null}, "spread_in_decades": 0.2}, {"celsius": 200, "log10_per_second": {"r²SCAN+rVV10": 3.3, "rev-vdW-DF2": 3.1, "RPBE": null}, "spread_in_decades": 0.2}, {"celsius": 300, "log10_per_second": {"r²SCAN+rVV10": 4.9, "rev-vdW-DF2": 4.7, "RPBE": null}, "spread_in_decades": 0.2}, {"celsius": 400, "log10_per_second": {"r²SCAN+rVV10": 6.0, "rev-vdW-DF2": 5.9, "RPBE": null}, "spread_in_decades": 0.1}]}, {"of": "Backwards from the path's end over the saddle. The molecule can desorb instead, so this doesn't rank gases by how readily they react.", "rates": [{"celsius": 100, "log10_per_second": {"r²SCAN+rVV10": -11.0, "rev-vdW-DF2": -10.2, "RPBE": null}, "spread_in_decades": 0.8}, {"celsius": 200, "log10_per_second": {"r²SCAN+rVV10": -6.4, "rev-vdW-DF2": null, "RPBE": null}}, {"celsius": 300, "log10_per_second": {"r²SCAN+rVV10": -3.4, "rev-vdW-DF2": null, "RPBE": null}}]}]}, "notes": ["A separate search over sites and conformers found no product of this equation alone that lies more than 0.05 eV below this path's."], "states": {"about": "All of these are r²SCAN+rVV10's, unless a key names another method. An atom's number is its place in the cell, and a bonded neighbour is any atom within about 1.3 times the sum of the covalent radii, which at a saddle can be a mere contact. Energies count from the surface before the step, with any arriving gas far away. An imaginary wavenumber is from DFT's curvature along a direction that the optimiser's model gave, so its size is a lower limit. Stiff vibrations are the harmonic ones above 1300 cm⁻¹, of the atoms around the reacting bonds alone. Where a molecule has no bound empty level, its LUMO is a state of its box. The dipole is the whole cell's, and is positive where its positive end is on top.", "in_order": [{"state": "the surface before the step", "is": "a minimum", "lengths_Å": {"N103–H104": 1.01, "H98–N103": 3.16, "N97–H98": 1.01}, "stiff_vibrations_per_cm": [3509, 3512], "bonded_neighbours_Å": {"N97": "H98 1.01, Ti82 2.03, Ti79 2.03, Ti83 2.03", "H98": "N97 1.01", "N103": "H104 1.01, Ti82 2.03, Ti84 2.03, Ti73 2.03", "H104": "N103 1.01"}, "bader_charges_e": {"N97": -1.45, "H98": 0.35, "N103": -1.45, "H104": 0.35}, "work_function_eV": 2.49, "dipole_e_Å": 1.76}, {"state": "the arriving gas", "is": "a molecule of GaC₃H₉", "lengths_Å": {"Ga121–C126": 1.96}, "stiff_vibrations_per_cm": [1449, 1453, 3023, 3088, 3116], "bonded_neighbours_Å": {"Ga121": "C122 1.96, C130 1.96, C126 1.96", "C126": "H128 1.09, H129 1.09, H127 1.09, Ga121 1.96"}, "bader_charges_e": {"Ga121": 1.31, "C126": -0.41}, "homo_lumo_gap_eV": {"r²SCAN+rVV10": 5.44}}, {"state": "the adsorbed complex", "is": "a minimum off the path, the lowest that was found with the gas whole, which may lie at another site", "energy_eV": -0.61, "lengths_Å": {"Ga121–C126": 1.97, "Ga121–H88": 2.72, "Ga121–H96": 2.72}, "stiff_vibrations_per_cm": [1444, 1459, 3012, 3081, 3105, 3505, 3533], "bonded_neighbours_Å": {"H88": "N87 1.01", "H96": "N95 1.01", "Ga121": "C122 1.97, C130 1.97, C126 1.97", "C126": "H129 1.09, H127 1.09, H128 1.10, Ga121 1.97"}, "bader_charges_e": {"H88": 0.35, "H96": 0.35, "Ga121": 1.31, "C126": -0.41, "sum over the atoms from the gas": -0.01}, "work_function_eV": 2.69, "dipole_e_Å": 1.65}, {"state": "the path's start", "is": "a minimum", "energy_eV": -0.51, "lengths_Å": {"H104–C126": 2.2, "Ga121–N97": 2.29, "N103–H104": 1.01, "Ga121–C126": 2.0, "H98–N103": 3.9, "N97–H98": 1.03}}, {"state": "the saddle", "is": "a saddle", "energy_eV": 0.38, "lengths_Å": {"H104–C126": 1.34, "Ga121–N97": 1.99, "N103–H104": 1.37, "Ga121–C126": 2.28, "H98–N103": 3.92, "N97–H98": 1.03}, "angles_deg": {"N103–H104–C126": 161, "Ga121–C126–H104": 68, "C126–Ga121–N97": 119, "H98–N97–Ga121": 89}, "imaginary_wavenumber_per_cm": 1168, "stiff_vibrations_per_cm": [1414, 1463, 1533, 3007, 3066, 3115, 3239], "bonded_neighbours_Å": {"N97": "H98 1.03, Ga121 1.99, Ti82 2.12, Ti83 2.15, Ti79 2.26", "H98": "N97 1.03, Ti79 2.14", "N103": "Ti84 1.95, Ti82 1.95, Ti73 1.98", "H104": "C126 1.34", "Ga121": "C122 1.98, C130 1.99, C126 2.28, N97 1.99", "C126": "H128 1.09, H129 1.09, H127 1.09, H104 1.34, Ga121 2.28"}, "bader_charges_e": {"N97": -1.56, "H98": 0.38, "N103": -1.48, "H104": 0.35, "Ga121": 1.45, "C126": -0.38}, "work_function_eV": 3.09, "dipole_e_Å": 1.45, "other_bonds_since_the_reactants": "Ti79–H98 formed"}, {"state": "the path's end", "is": "a minimum", "energy_eV": -1.37, "lengths_Å": {"H104–C126": 1.09, "Ga121–N97": 2.18, "N103–H104": 2.91, "Ga121–C126": 3.79, "H98–N103": 3.66, "N97–H98": 1.02}, "bonded_neighbours_Å": {"N97": "H98 1.02, Ti82 2.09, Ti83 2.10, Ti79 2.25, Ga121 2.18", "H98": "N97 1.02", "N103": "Ga121 1.95, Ti84 1.96, Ti73 2.02, Ti82 2.05", "H104": "C126 1.09", "Ga121": "N103 1.95, N97 2.18, C130 2.00, C122 2.00", "C126": "H127 1.09, H128 1.09, H129 1.09, H104 1.09"}, "bader_charges_e": {"N97": -1.53, "H98": 0.36, "N103": -1.58, "H104": 0.01, "Ga121": 1.47, "C126": 0.0}, "work_function_eV": 3.2, "dipole_e_Å": 1.39, "other_bonds_since_the_reactants": "N103–Ga121 formed"}, {"state": "the surface after the step", "is": "a minimum", "lengths_Å": {"Ga121–N97": 2.19, "H98–N103": 3.66, "N97–H98": 1.02}, "stiff_vibrations_per_cm": [3440], "bonded_neighbours_Å": {"N97": "H98 1.02, Ti82 2.09, Ti83 2.10, Ti79 2.25, Ga121 2.19", "H98": "N97 1.02", "N103": "Ga121 1.95, Ti84 1.95, Ti73 2.02, Ti82 2.04", "Ga121": "N103 1.95, N97 2.19, C130 2.00, C122 2.00"}, "bader_charges_e": {"N97": -1.53, "H98": 0.36, "N103": -1.58, "Ga121": 1.47}, "work_function_eV": 3.21, "dipole_e_Å": 1.39, "other_bonds_since_the_reactants": "N103–Ga121 formed"}, {"state": "the leaving gas", "is": "a molecule of CH₄", "lengths_Å": {"H104–C126": 1.09}, "bonded_neighbours_Å": {"H104": "C126 1.09", "C126": "H104 1.09, H128 1.09, H127 1.09, H129 1.09"}, "bader_charges_e": {"H104": -0.01, "C126": 0.02}, "homo_lumo_gap_eV": {"r²SCAN+rVV10": 9.74}}]}, "structures": {"about": "Positions in Å of the reacting groups and the atoms that hold them, with the vacuum along +z. The slab is periodic in its plane, so two bonded atoms may be printed a cell apart. The minima and saddles are r²SCAN+rVV10's.", "the path's start": "Ti73 6.04 7.47 14.28; Ti79 0.83 7.45 14.23; Ti82 3.43 6.00 14.35; Ti83 3.47 8.97 14.28; Ti84 6.04 4.48 14.28; N97 2.64 7.47 15.52; H98 1.90 7.95 16.04; N103 5.19 5.97 15.33; H104 5.21 6.00 16.34; Ga121 3.16 7.20 17.73; C122 2.15 5.61 18.35; H123 1.20 5.40 17.86; H124 1.92 5.78 19.41; H125 2.75 4.69 18.32; C126 5.08 7.06 18.27; H127 5.07 7.39 19.31; H128 5.81 7.68 17.75; H129 5.46 6.03 18.28; C130 2.42 8.95 18.34; H131 3.13 9.77 18.19; H132 1.46 9.25 17.90; H133 2.25 8.87 19.42", "the saddle": "Ti73 6.03 7.45 14.30; Ti79 0.82 7.43 14.22; Ti82 3.47 5.97 14.33; Ti83 3.49 8.98 14.26; Ti84 6.01 4.52 14.36; N97 2.65 7.49 15.56; H98 1.93 8.14 15.91; N103 5.15 5.99 15.32; H104 5.03 6.34 16.63; Ga121 3.17 7.12 17.44; C122 2.28 5.59 18.34; H123 1.32 5.32 17.90; H124 2.10 5.87 19.39; H125 2.91 4.69 18.35; C126 5.35 6.62 17.90; H127 4.85 6.60 18.88; H128 5.97 7.51 17.86; H129 5.99 5.73 17.90; C130 3.12 8.86 18.39; H131 3.84 9.59 18.00; H132 2.12 9.31 18.30; H133 3.33 8.73 19.45", "the path's end": "Ti73 6.03 7.45 14.31; Ti79 0.85 7.45 14.25; Ti82 3.45 5.96 14.27; Ti83 3.46 8.96 14.29; Ti84 6.01 4.54 14.39; N97 2.70 7.45 15.53; H98 2.02 7.67 16.27; N103 5.16 5.99 15.39; H104 6.79 5.68 17.77; Ga121 4.14 6.63 16.93; C122 3.34 5.24 18.14; H123 2.25 5.25 18.14; H124 3.66 5.48 19.16; H125 3.68 4.23 17.92; C126 7.34 5.63 18.71; H127 6.68 5.31 19.51; H128 7.73 6.62 18.95; H129 8.17 4.93 18.63; C130 4.86 8.06 18.13; H131 5.90 8.33 17.94; H132 4.25 8.97 18.10; H133 4.80 7.67 19.16"}, "run_times": ["search for the step's paths with the learned potential PET-MAD and D3(BJ) (133 atoms): 3,875 s on 16 vCPUs (AMD EPYC).", "first guesses at the step's saddles with the learned potential PET-MAD and D3(BJ) (133 atoms): 403 s on 16 vCPUs (AMD EPYC).", "searches for saddles and their ends with a learned potential, and not DFT, 3 runs (133 atoms): 10 to 50 s each on one shared H100.", "turning groups about their bonds, with no energies: 3 s on 4 vCPUs (AMD EPYC).", "relaxations with a learned potential, and not DFT, 2 runs (128 to 133 atoms): 24 to 35 s each on one shared H100.", "checks of the proposed structures with the learned potential PET-MAD and D3(BJ), 2 runs (133 atoms): 30 to 147 s each on 8 vCPUs (AMD EPYC, Intel Xeon).", "r²SCAN+rVV10 relaxation in our DFT code, with the learned potential PET-MAD choosing the steps, 10 runs (120 to 133 atoms): 115 to 869 s each on 16 vCPUs (AMD EPYC, Intel Xeon).", "r²SCAN+rVV10 single point in our DFT code, with a search for lower electronic states, 13 runs (120 to 133 atoms): 590 to 2,088 s each on 16 vCPUs (AMD EPYC, AMD EPYC 9755, Intel Xeon, Intel Xeon 6975P-C).", "r²SCAN+rVV10 relaxation of a molecule in our DFT code, with the learned potential PET-MAD choosing the steps, 3 runs (5 to 13 atoms): 15 to 44 s each on 8 vCPUs (AMD EPYC).", "r²SCAN+rVV10 single point of a molecule in our DFT code, with a search for lower electronic states, 3 runs (5 to 13 atoms): 15 to 37 s each on 8 vCPUs (AMD EPYC, AMD EPYC 9755).", "r²SCAN+rVV10 search for saddles and their ends in our DFT code, with the learned potential PET-MAD choosing the steps (133 atoms): 3,759 s on 16 vCPUs (AMD EPYC).", "search for the lowest product with the learned potential PET-MAD and D3(BJ) (133 atoms): 480 s on 16 vCPUs (AMD EPYC).", "rev-vdW-DF2 single point of a molecule in our DFT code, with a search for lower electronic states, 2 runs (5 to 13 atoms): 20 to 22 s each on 8 vCPUs (AMD EPYC).", "RPBE single point of a molecule in our DFT code, with a search for lower electronic states, 2 runs (5 to 13 atoms): 11 to 17 s each on 8 vCPUs (AMD EPYC).", "rev-vdW-DF2 single point in our DFT code, with a search for lower electronic states (120 atoms): 443 s on 16 vCPUs (AMD EPYC).", "RPBE single point in our DFT code, with a search for lower electronic states (120 atoms): 341 s on 16 vCPUs (AMD EPYC).", "rev-vdW-DF2 single points on 4 structures in our DFT code, with a search for lower electronic states (133 atoms): 1,275 s on 16 vCPUs (AMD EPYC).", "RPBE single points on 4 structures in our DFT code, with a search for lower electronic states (133 atoms): 1,442 s on 16 vCPUs (AMD EPYC).", "r²SCAN+rVV10 force constants by finite differences in our DFT code, 5 runs (120 to 133 atoms): 3,149 to 4,470 s each on 16 vCPUs (AMD EPYC, Intel Xeon).", "r²SCAN+rVV10 force constants by finite differences in our DFT code, 2 runs (5 to 13 atoms): 101 to 201 s each on 8 vCPUs (AMD EPYC)."]}